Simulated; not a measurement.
{"formula": "GdV0.625Ga0.375O3", "space_group": "Pnma", "property": "random alloy", "of": {"alloy": "GdV1-xGaxO3", "x": 0.375}, "method": {"name": "r²SCAN+U (U = 1 eV on V) on a special quasirandom cell of 80 atoms, at 0 K and without the entropy of mixing; the gap is HSE06's without spin–orbit coupling, from that cell's highest filled level to its lowest empty one", "program": "The DFT code, and icet 4.0 for the arrangement", "known_error": "In our tests on seven magnetic oxides of Ti or V, HSE06's gap was 0.9 to 2.2 eV wider than the measured one."}, "notes": ["The gap is that of one small arrangement, whose outermost levels may lie on a few atoms, so it can differ in a larger cell.", "r²SCAN+U can choose the wrong magnetic order for an end member, or give one to a crystal that really has none.", "The distances are means over each shared site's 6 nearest atoms."], "structure": {"cell": {"a": 5.646, "b": 7.595, "c": 5.329}, "sites": [["Gd", "4c", 0.0654, 0.25, 0.4829], [{"V": 0.625, "Ga": 0.375}, "4a", 0, 0, 0], ["O", "4c", 0.4667, 0.25, 0.6016], ["O", "8d", 0.1945, 0.5521, 0.6997]], "relaxed_in": "r²SCAN+U", "starting_structure": "one between the relaxed GdVO3 and GdGaO3, both begun in the structure of GdVO3, which is a calculated one from the Materials Project"}, "values": {"band_gap_eV": 2.49, "mixing_energy_meV_per_atom": 1.9, "interaction_parameter_eV_per_shared_site": 0.041, "formation_energy_eV_per_atom": -3.155, "net_spin_moment_μB_per_atom": 1.15, "mean_sizes_of_spin_moments_in_atomic_spheres_μB": {"Gd": 6.85, "V": 1.5}, "density_g_per_cm3": 7.65, "volume_Å3_per_atom": 11.42, "volume_above_vegards_law_percent": 0.1, "mean_nearest_neighbour_distances_Å": {"V–O": 2.02, "Ga–O": 2.0}}, "ground_state": {"method": "r²SCAN+U", "program": "dft", "energy_above_hull_meV_per_atom": 12}, "notes_on_the_results": {"notes": ["Among measured and predicted phases the hull is of GdVO3 (Pnma), Gd3Ga5O12 (Ia-3d) and Gd3GaO6 (Cmc2_1), and lies 10 meV per atom below the end members in this structure, from which the mixing energy is taken.", "The cell's spins were started in the ferrimagnetic order that was found for GdVO3, with its ions' orbitals filled as in the end members. Another cell, which was started in GdGaO3's order, gave a mixing energy of 4.2 meV per atom, at x = 0.375. No other start was tried, so a lower state may exist, and a real alloy's spins may be disordered. The mixing energy is taken from each end member's own lowest state, which for GdGaO3 is antiferromagnetic.", "Of its spins, 10 of the 10 on V ended against the net moment, and none had turned over.", "The structure is the supercell's average, in GdVO3's symmetry, and the atoms lie up to 0.04 Å from its sites. A learned potential took the relaxation's first steps, and DFT finished it.", "The formation energy is relative to ferromagnetic hcp Gd, V's fitted energy, α-Ga and O₂'s fitted energy."]}, "run_times": {"this_property": ["r²SCAN+U single point, 12 runs (20 atoms, spin-polarised): from 8 s (24 k-points, light settings) to 2.1 min (180 k-points) on 4 vCPUs, summing to 13 min.", "r²SCAN+U single point, 33 runs (spin-polarised, light settings): from 15 s to 1.8 min (both of those: 20 atoms, 90 k-points) on 16 vCPUs, summing to 22 min.", "r²SCAN+U search for the lowest filling of the orbitals, 2 runs (20 atoms, 18 k-points, spin-polarised, light settings): 48 s to 13 min each on 4 vCPUs (Intel Xeon).", "r²SCAN+U relaxation, 2 runs (20 atoms, spin-polarised): 80 s (36 k-points, 9 steps) and 5.1 min (180 k-points, 5 steps) on 4 vCPUs (Intel Xeon).", "r²SCAN+U relaxation (20 atoms, 90 k-points, spin-polarised, 4 steps): 23 s on 16 vCPUs (AMD EPYC).", "r²SCAN+U single point with band energies (20 atoms, 180 k-points, bands at 117 k-points, spin-polarised): 4 s on one H100 GPU.", "r²SCAN+U single point with band energies (20 atoms, 180 k-points, bands at 42 k-points, spin-polarised): 88 s on 4 vCPUs (Intel Xeon Platinum 8488C).", "The learned potential PET-OMat, first guess at the structure, which DFT may not use (20 atoms): 9 s on 4 vCPUs (AMD EPYC).", "r²SCAN single point, 12 runs (20 atoms, spin-polarised): from 22 s (36 k-points, light settings) to 30 s (54 k-points) on 4 vCPUs (Intel Xeon), summing to 5.1 min.", "r²SCAN single point, 12 runs (spin-polarised): from 6 s (40 atoms, 24 k-points, light settings) to 29 s (20 atoms, 200 k-points) on 16 vCPUs, summing to 2.4 min.", "r²SCAN relaxation, 3 runs (20 atoms, 36 k-points, spin-polarised): from 12 s (2 steps) to 22 s (6 steps) on 16 vCPUs (Intel Xeon), summing to 55 s.", "r²SCAN single point with band energies, 2 runs (20 atoms, 200 k-points, spin-polarised): 19 s (bands at 15 k-points) and 57 s (bands at 73 k-points) on 16 vCPUs.", "The learned potential PET-OMat, relaxations of the shaken end members, with the choice of their supercell (80 atoms): 25 s on 4 vCPUs (AMD EPYC).", "icet and the learned potential PET-OMat, search for a special quasirandom structure, and its relaxation to start DFT from (80 atoms): 39 s on 4 vCPUs (AMD EPYC).", "r²SCAN+U relaxation, unconverged, 2 runs (80 atoms, 3×3×3 k-mesh, spin-polarised, 6 steps): 39 to 71 min each on 16 vCPUs (Intel Xeon).", "r²SCAN+U relaxation, 2 runs (80 atoms, 3×3×3 k-mesh, spin-polarised, 6 steps): 9.6 to 28 min each on 16 vCPUs.", "r²SCAN+U single point, 2 runs (80 atoms, 48 k-points, spin-polarised): 12 to 17 min each on 16 vCPUs.", "r²SCAN+U single point with band energies, 4 runs (80 atoms, 48 k-points, spin-polarised): from 9.6 min (bands at 60 k-points) to 32 min (bands at 51 k-points) on 16 vCPUs, summing to 87 min.", "HSE06 single point with band energies (80 atoms, 8 k-points, bands at 1 k-point, spin-polarised): 16 min on 32 vCPUs (Intel Xeon).", "Together these used 89 vCPU-hours and 4 s of an H100.", "Its runs, timed or not, include those on its pure end members."]}}